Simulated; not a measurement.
{"formula": "Co2MoGa", "space_group": "Fm-3m", "property": "Bader charges", "method": {"name": "r²SCAN, with Bader's analysis of the density", "program": "our DFT code", "known_error": "In our tests on over 100 crystals, our DFT code's and VASP's mean charges of an element differed by 0.01 e in the median, and by about 0.3 e at most, in perchlorates, where our DFT code's match a calculation with all the electrons."}, "notes": ["A Bader charge is not an oxidation state: in a salt it's usually smaller, and in an alloy it also counts how the atoms share the space.", "Our own script averages the atoms' charges, and gives any maximum of the density on a bond between two like atoms of a non-metal or metalloid to those atoms.", "Electrons between the atoms, as in an electride, count as an atom's unless the density has a maximum there.", "The remaining notes are on the crystal's structure and ground state.", "r²SCAN puts the magnetic metals Cr, Fe and Co too low in energy beside many of their compounds, so one that has been made can seem unstable, most of all where that element is among its competing phases.", "r²SCAN can give a metal moments that are too large, or that the real one lacks, and can choose the wrong order."], "caution": "The crystal's structure or ground state is in some doubt; see the notes after the results.", "values": {"mean_charges_e": {"Co": -0.32, "Mo": 0.5, "Ga": 0.14}, "mean_basin_volumes_Å3": {"Co": 11.9, "Mo": 14.2, "Ga": 12.2}}, "structure": {"cell": {"a": 5.858}, "sites": [["Co", "8c", 0.25, 0.25, 0.25], ["Mo", "4a", 0, 0, 0], ["Ga", "4b", 0.5, 0.5, 0.5]], "relaxed_in": "r²SCAN", "starting_structure": "a calculated one from the Alexandria database"}, "ground_state": {"method": "r²SCAN", "program": "our DFT code", "energy_above_hull_meV_per_atom": 49, "magnetic_order": "ferromagnetic"}, "notes_on_the_results": {"notes": ["The remaining notes are on the crystal's structure and ground state.", "The crystal's relaxation moved far from the starting structure.", "The crystal's relaxation began in space group I4/mmm with 4 atoms in the primitive cell, and ended within 0.03 Å of the higher symmetry of space group Fm-3m."]}, "run_times": {"this_property": ["Our DFT code, r²SCAN single point with Bader charges (4 atoms, 16×16×16 k-mesh, spin-polarised): 56 s on 4 vCPUs (Intel Xeon)."]}}